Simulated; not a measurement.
{"formula": "BaMg2AuGa", "space_group": "I4mm", "property": "electric field gradients and quadrupole couplings", "method": {"name": "r²SCAN", "program": "dft", "known_error": "These runs use's own PAW data, which differ from the ground state's."}, "notes": ["The gradients are for atoms at rest. Vzz is the tensor's principal value of largest size. A coupling is the size of eQVzz/h, for the isotope's tabulated quadrupole moment Q (Stone, IAEA, INDC(NDS)-0833, 2021).", "Spin–orbit coupling is left out, which can move the gradients at and beside Au. In our tests it moved some heavy elements' by next to nothing, and Bi's in Bi₂Se₃ by over half."], "caution": "Some of these results are doubtful; see the notes after them.", "values": {"sites": {"Ba": {"Vzz_1e21_V_per_m2": 8.4, "asymmetry": 0.0, "isotope": "137Ba", "quadrupole_coupling_size_MHz": 48.0, "highest_NQR_line_MHz": 24.0}, "Mg": {"Vzz_1e21_V_per_m2": 0.94, "asymmetry": 0.44, "isotope": "25Mg", "quadrupole_coupling_size_MHz": 4.52, "highest_NQR_line_MHz": 1.31}, "Au": {"Vzz_1e21_V_per_m2": -14.8, "asymmetry": 0.0, "Vzz_axis": "along c (towards a neighbouring Ga)", "isotope": "197Au", "quadrupole_coupling_size_MHz": 196, "highest_NQR_line_MHz": 97.8}, "Ga": {"Vzz_1e21_V_per_m2": 2.48, "asymmetry": 0.0, "isotope": "69Ga", "quadrupole_coupling_size_MHz": 10.3, "highest_NQR_line_MHz": 5.13}}}, "structure": {"cell": {"a": 4.736, "c": 11.351}, "sites": [["Ba", "2a", 0, 0, 0], ["Mg", "4b", 0, 0.5, 0.2451], ["Au", "2a", 0, 0, 0.3794], ["Ga", "2a", 0, 0, 0.6107]], "relaxed_in": "r²SCAN", "starting_structure": "a calculated one from the Open Quantum Materials Database"}, "ground_state": {"method": "r²SCAN", "program": "dft", "energy_above_hull_meV_per_atom": 44, "magnetic_order": "none"}, "notes_on_the_results": {"notes": ["By Löwdin's projections in the DFT code, Au's d orbitals hold 9.75 electrons, and dxy + dx²−y² − (dxz + dyz)/2 − dz² is +0.03, with z along the axis of Vzz. These counts move charge from anions to cations, so they compare only between sites with like neighbours, and to about 0.03 electron. A positive imbalance makes Vzz more positive, but uneven p orbitals, which aren't counted, often outweigh it.", "The gradient at Au is less sure than the known error says. Those of linear gold(I) were 11 to 38% too small, and those of square-planar gold(III) up to 1.9 mm/s off, most of all where the measured one is near zero.", "At Ba, Mg and Ga, a coarser mesh of k-points may change the gradient by up to a quarter, or by 0.04 × 10²¹ V/m² where it is small."]}, "run_times": {"this_property": ["r²SCAN single point with electric field gradients (5 atoms, 3,200 k-points): 74 s on 4 vCPUs (Intel Xeon).", "r²SCAN single point with electric field gradients on a coarser k-mesh as a check (5 atoms, 1,600 k-points): 43 s on 4 vCPUs (Intel Xeon).", "r²SCAN single point (5 atoms, 864 k-points): 23 s on 4 vCPUs (AMD EPYC).", "Together these used 9.3 vCPU-minutes."]}}